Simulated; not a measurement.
{"formula": "Ti6C4P", "space_group": "Cmcm", "property": "optical response and colour of a metal", "method": {"name": "r²SCAN", "program": "dft", "known_error": "In our tests on 21 metals, its reflectance near 633 nm missed the measured one by 4 percentage points in the median, but by 19 to 28 in copper, TiN and AuAl₂, and in an earlier test by 38 in VN."}, "notes": ["The spectrum is that of independent particles, without local fields or spin–orbit coupling. The free electrons' damping isn't calculated, but taken as 0.1 eV. The transitions between bands are smeared by 0.1 eV, and their lifetimes, which would smooth peaks and dips, are left out.", "A reflectance is a flat surface's at normal incidence, and the colour is that of its mirror reflection in daylight. They and ε are means over polarisations. The film is free-standing and has that mean ε, and the sunlight is AM1.5G. The sphere is far smaller than the wavelength, and a value for a range is a mean over photon energy.", "The lowest plasmon is taken as the first energy at which ε₁ rises through zero with an ε₂ under 2, or under 5 if that zero is sharp. The strongest peak of energy loss can lie far higher. Over 8 eV ε₁ often grazes zero, so the plasmon can be many eV wide, and another zero could have counted. Its energy hasn't been tested against measurement."], "values": {"unscreened_plasma_energy_of_free_electrons_eV": 2.47, "least_unscreened_plasma_energy_over_polarisations_eV": 1.64, "polarisation_of_plasmon_and_onset": "along a", "lowest_plasmon_eV": 21.19, "interband_onset_eV": null, "reflectance_percent": {"450 nm": 47, "550 nm": 47, "633 nm": 48, "650 nm": 48}, "permittivity_at_633_nm": {"ε1": 6.9, "ε2": 19}, "interband_ε2": {"0.5 eV": 51, "0.75 eV": 39, "1 eV": 31, "1.25 eV": 24, "1.5 eV": 19, "2 eV": 18, "3 eV": 17, "5 eV": 11}, "colour_CIELAB": {"L*": 74, "a*": 1, "b*": 0, "C*": 1}, "sunlight_absorbed_by_an_opaque_piece_percent": 49, "daylight_through_a_10_nm_film_percent": 25, "width_of_hyperbolic_range_eV": 0.0, "absorption_of_a_small_sphere_in_water_um2_per_um3": {"400 to 700 nm": 12, "700 to 1350 nm": 5.5}, "mean_interband_ε2_from_800_to_2500_nm": 32}, "structure": {"cell": {"a": 3.144, "b": 10.198, "c": 15.937}, "sites": [["Ti", "4a", 0, 0, 0], ["Ti", "4c", 0, 0.156, 0.25], ["Ti", "8f", 0, 0.2742, 0.5782], ["Ti", "8f", 0, 0.4622, 0.1525], ["C", "8f", 0, 0.0911, 0.124], ["C", "8f", 0, 0.3614, 0.0409], ["P", "4c", 0, 0.8378, 0.25]], "relaxed_in": "r²SCAN", "starting_structure": "a calculated one from the Alexandria database"}, "ground_state": {"method": "r²SCAN", "program": "dft", "energy_above_hull_meV_per_atom": 0, "magnetic_order": "none"}, "notes_on_the_results": {"notes": ["The free electrons' plasma energy is 2.47 eV (2.8 along a, 2.8 along b and 1.6 along c). The plasmon is given for light polarised along a, where the crystal conducts best. That polarisation's ε₁ first rises through zero at 0.62 eV, but with an ε₂ of 37 that is too damped to count as a plasmon. The lowest zero that is sharp, or has little loss, is the plasmon at 21.19 eV.", "For light polarised along a, the ε₂ of the transitions between bands is already over 1 at 0.3 eV, the lowest energy that is looked at, so no onset is given. A clear window, in which it stays under 1 just above the plasmon, is looked for only where the plasmon lies under 5 eV.", "The absorption of a small sphere of it in water has no strong, clear peak between 0.5 and 5 eV, but rises to 45 μm² per μm³ by 5 eV. The sphere's plasmon needs ε₁ near −3.5 and a small ε₂.", "From 0.68 eV to 1.20 eV, ε₁ is negative for one polarisation and positive for another, and that is the widest of several such stretches. But to count as hyperbolic it has to be larger in size than ε₂ in both, and no such range is 0.05 eV wide. Within that stretch it comes nearest at 1.00 eV, where ε is 9.1 + 33i along a, −2.7 + 31i along b and 4.9 + 31i along c."]}, "run_times": {"this_property": ["r²SCAN single point with independent-particle optics (22 atoms, 300 k-points, 237 bands, k·p interpolation between the k-points): 1.7 min on 16 vCPUs (AMD EPYC)."]}}